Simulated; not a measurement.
{"formula": "ScNiSb", "space_group": "F-43m", "property": "lattice thermal conductivity", "of": {"temperature_K": 600}, "method": {"name": "the phonons' Boltzmann equation with three-phonon, four-phonon and isotope scattering, and wave-like tunnelling between branches, on forces from r²SCAN", "program": "The DFT code, phono3py 4.13 and FourPhonon 1.3, with our own scripts for the force constants", "known_error": "In our test of r²SCAN near 300 K on 44 crystals that are bonded in three dimensions, it lay typically 13% above single crystals' measured values and 50% above polycrystals', and one in ten was off by a factor of 2."}, "notes": ["The crystal is taken as perfectly ordered, and any mixing of its elements on one kind of site, as in a solid solution, would usually lower the conductivity, and greatly if their masses differ widely.", "The conductivity is a mean over directions, for the perfect lattice as it is at 0 K, whether or not that survives to this temperature.", "The force constants were fitted to the forces in 78 randomly displaced supercells, with Born charges found by perturbation theory with r²SCAN.", "The strongest bonds set the cubic forces' share, which says little of a loosely held atom.", "The carriers' medians are weighted by the heat that each mode carries, and that of the free path needn't be the product of the other two. These medians follow whichever modes still carry the heat, so more scattering can raise them.", "Branches are counted from the lowest at each wavevector.", "The phonons' mesh has 4,913 wavevectors, and a listed mode's share of the heat is that of all its equivalent wavevectors together. The modes nearest Γ also stand for the longer waves that the mesh misses, so their shares, and those of the lowest frequencies, depend on the mesh.", "Tunnelling between branches is in the conductivity, and is left out of the shares of the heat and of the medians.", "The grains' walls are taken to scatter every phonon.", "Wavevectors q are in the reciprocal axes of the conventional cell.", "The values leave out spin–orbit coupling."], "caution": "The crystal's structure or ground state is in some doubt; see the notes after the results.", "values": {"conductivity_W_per_m_K": 6.8, "isotopically_pure_conductivity_W_per_m_K": 6.9, "conductivity_in_100_nm_grains_W_per_m_K": 5.0, "frequency_below_which_heat_is_carried_in_100_nm_grains_cm-1": {"50%": 98, "90%": 142}, "percent_of_heat_by_the_lowest_three_branches_in_100_nm_grains": 92, "lattice_thermal_diffusivity_mm2_per_s": 3.1, "isochoric_heat_capacity_MJ_per_m3_K": 2.18, "heat_carriers": {"median_free_path_nm": 21, "median_speed_km_per_s": 2.9, "median_lifetime_ps": 7.7, "percent_of_heat_capacity_that_carries_half_the_heat": 2.6}, "frequency_below_which_heat_is_carried_cm-1": {"50%": 91, "90%": 136}, "percent_of_heat_by_frequency_cm-1": {"0 to 40": 20, "40 to 60": 9, "60 to 80": 12, "80 to 100": 20, "100 to 120": 21, "120 to 140": 9, "140 to 160": 3, "160 to 180": 1, "over 180": 5}, "percent_of_heat_by_branch": {"1": 27, "2": 32, "3": 36, "4": 1, "5": 1, "6": 1, "7 to 9": 2}, "modes_that_carry_the_most_heat": [{"branch": 3, "at": "q = (1/17, 1/17, 1/17)", "equivalent_wavevectors": 8, "frequency_cm-1": 31, "speed_km_per_s": 5.5, "lifetime_ps": 46, "percent_of_heat": 4.5}, {"branch": 3, "at": "q = (2/17, 0, 0)", "equivalent_wavevectors": 6, "frequency_cm-1": 37, "speed_km_per_s": 5.6, "lifetime_ps": 52, "percent_of_heat": 3.7}, {"branch": 2, "at": "q = (3/17, 1/17, 1/17)", "equivalent_wavevectors": 24, "frequency_cm-1": 35, "speed_km_per_s": 3.2, "lifetime_ps": 33, "percent_of_heat": 2.4}, {"branch": 3, "at": "q = (5/17, 3/17, 1/17)", "equivalent_wavevectors": 48, "frequency_cm-1": 100, "speed_km_per_s": 4.4, "lifetime_ps": 9.5, "percent_of_heat": 2.2}, {"branch": 1, "at": "q = (3/17, 1/17, 1/17)", "equivalent_wavevectors": 24, "frequency_cm-1": 34, "speed_km_per_s": 3.1, "lifetime_ps": 28, "percent_of_heat": 1.9}, {"branch": 3, "at": "q = (5/17, 1/17, 1/17)", "equivalent_wavevectors": 24, "frequency_cm-1": 91, "speed_km_per_s": 4.9, "lifetime_ps": 13, "percent_of_heat": 1.8}, {"branch": 3, "at": "q = (3/17, 1/17, 1/17)", "equivalent_wavevectors": 24, "frequency_cm-1": 59, "speed_km_per_s": 5.3, "lifetime_ps": 8.9, "percent_of_heat": 1.7}, {"branch": 3, "at": "q = (2/17, 2/17, 0)", "equivalent_wavevectors": 12, "frequency_cm-1": 50, "speed_km_per_s": 5.3, "lifetime_ps": 14, "percent_of_heat": 1.4}], "heat_capacity_weighted_anharmonic_linewidth_percent_of_frequency": 1.1, "cubic_forces_at_classical_thermal_displacements_percent_of_harmonic": 20, "four_phonon_percent_of_heat_carrying_phonons_scattering": 8, "tunnelling_percent_of_conductivity": 1}, "structure": {"cell": {"a": 6.077}, "sites": [["Sc", "4a", 0, 0, 0], ["Ni", "4c", 0.25, 0.25, 0.25], ["Sb", "4b", 0.5, 0.5, 0.5]], "relaxed_in": "r²SCAN", "starting_structure": "a calculated one from the Materials Project"}, "ground_state": {"method": "r²SCAN", "program": "dft", "energy_above_hull_meV_per_atom": 0, "magnetic_order": "none"}, "notes_on_the_results": {"notes": ["The conductivity would be 11% higher without four-phonon scattering, and 1% lower in the relaxation-time approximation.", "Our own correction for the longest sound waves, which phono3py's mesh samples poorly, gives 7% of the conductivity.", "By the fitted force constants, the lowest optical mode at Γ is 200 cm⁻¹, with 58% of its kinetic energy on Ni and 40% on Sb; and the lowest mode of the waves that double the cell, at L, is 116 cm⁻¹, moving the atoms mostly across the wavevector, with 59% of its kinetic energy on Sb and 35% on Ni.", "A separate calculation of its harmonic spectrum, by frozen waves, found no imaginary mode at its own wavevectors.", "The remaining notes are on the crystal's structure and ground state.", "Without spin–orbit coupling, a narrow gap in r²SCAN of a compound of Sb, Te, Hg or Tl can be too wide as well as too narrow."]}, "run_times": {"this_property": ["Drawing of randomly displaced supercells: 1 s on 4 vCPUs (AMD EPYC).", "r²SCAN single point, 78 runs: from 14 s (18 atoms, 72 k-points) to 60 s (30 atoms, 36 k-points) on 16 vCPUs, summing to 33 min.", "r²SCAN single point, 4 runs (18 atoms, 48 k-points): 35 to 37 s each on 4 vCPUs (AMD EPYC), summing to 2.4 min.", "r²SCAN DFPT permittivity and Born charges with their ground state (3 atoms, 7×7×7 k-mesh, further k-points of its own for the field's response): 12 s on 4 vCPUs (AMD EPYC).", "phono3py and FourPhonon, phonon Boltzmann transport with three-phonon scattering and randomly sampled four-phonon processes, after a fit of force constants to given forces (3 atoms, 4,913 three-phonon q-points): 84 s on 16 vCPUs (AMD EPYC).", "Together these used 9.3 vCPU-hours."]}}